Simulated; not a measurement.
{"series": "Core levels of the products of the adsorption of XeF2 on TiN(111)", "what_changes": "how the surface is ended", "about": "These values are gathered from the members' own records, and the series may have further members that aren't given here. A pair of members is compared in the methods that have both. The methods disagree on it if two put it in opposite orders, each by more than any stated margin, and it's otherwise too close to tell if one is within that margin. Signs are counted likewise. A percentage is null where the mean size is within the margin. Agreement between methods doesn't show that they're right.", "quantities": [{"quantity": "F 1s binding energy from the Fermi level, in eV", "methods_and_checks": ["Plane-wave PAW DFT in VASP 6.6.1, as the difference of total energies with and without a core hole, corrected on a surface for the hole's periodic images. Each functional takes the same structure, which r²SCAN+rVV10 in our DFT code relaxed, mostly from a learned potential's proposal. Each element's binding energies are tied to one measured line, so the functionals' agreement on their size shows little, and it's their changes between members that test them. The runs have a frozen core, and on our test molecules r²SCAN's 2p shifts of Al, Si, P and S were on average 6 to 7% larger than all-electron PySCF's, by up to 0.6 eV, and some metals' were off by as large a share or more. A small shift whose initial- and final-state parts nearly cancel can be off by a larger one. A member with unlike atoms of an element gives the sort that its note names. Unless the quantity names an element, that atom can be of another element from one member to the next, as the one that binds comes first. Outside metals each face has its own zero, its vacuum level, so a change of binding energy between faces includes that of their potentials, and spectra wouldn't show it as it stands. Members can differ in their site and coverage, and their own records have the known errors."], "members": [{"member": "TiN(111), with a full layer of NH in the places of the next N", "note": "1s of F, bonded to Ti of the surface; its sort is unchecked against measurements", "r²SCAN": 683.93, "RPBE": 683.8, "PBEsol": 683.89}, {"member": "TiN(111), with a full layer of O in the places of the next N, and H on one O in three", "note": "1s of F, bonded to Ti of the surface; its sort is unchecked against measurements", "r²SCAN": 684.75, "RPBE": 684.64, "PBEsol": 684.7}], "agreement": {"margin": 0.1, "all methods": {"on_each_member's_sign": {"agree": 2, "disagree": 0}, "on_each_pair's_order": {"agree": 1, "disagree": 0}}, "RPBE against r²SCAN": {"on_each_member's_sign": {"agree": 2, "disagree": 0}, "on_each_pair's_order": {"agree": 1, "disagree": 0}, "mean_difference": -0.12, "mean_absolute_difference_as_percent_of_the_mean_size": 0.0, "mean_absolute_difference_in_changes_between_members_as_percent_of_their_mean_size": 2.4}, "PBEsol against r²SCAN": {"on_each_member's_sign": {"agree": 2, "disagree": 0}, "on_each_pair's_order": {"agree": 1, "disagree": 0}, "mean_difference": -0.045, "mean_absolute_difference_as_percent_of_the_mean_size": 0.0, "mean_absolute_difference_in_changes_between_members_as_percent_of_their_mean_size": 1.2}}}, {"quantity": "shift from free XeF2's F bonded to Xe, in eV", "methods_and_checks": ["Plane-wave PAW DFT in VASP 6.6.1, as the difference of total energies with and without a core hole, corrected on a surface for the hole's periodic images. Each functional takes the same structure, which r²SCAN+rVV10 in our DFT code relaxed, mostly from a learned potential's proposal. Each element's binding energies are tied to one measured line, so the functionals' agreement on their size shows little, and it's their changes between members that test them. The runs have a frozen core, and on our test molecules r²SCAN's 2p shifts of Al, Si, P and S were on average 6 to 7% larger than all-electron PySCF's, by up to 0.6 eV, and some metals' were off by as large a share or more. A small shift whose initial- and final-state parts nearly cancel can be off by a larger one. A member with unlike atoms of an element gives the sort that its note names. Unless the quantity names an element, that atom can be of another element from one member to the next, as the one that binds comes first. Outside metals each face has its own zero, its vacuum level, so a change of binding energy between faces includes that of their potentials, and spectra wouldn't show it as it stands. Members can differ in their site and coverage, and their own records have the known errors."], "members": [{"member": "TiN(111), with a full layer of NH in the places of the next N", "note": "1s of F, bonded to Ti of the surface; counted from free XeF2's F bonded to Xe; its sort is unchecked against measurements", "r²SCAN": -4.98, "RPBE": -5.09, "PBEsol": -5.03}, {"member": "TiN(111), with a full layer of O in the places of the next N, and H on one O in three", "note": "1s of F, bonded to Ti of the surface; counted from free XeF2's F bonded to Xe; its sort is unchecked against measurements", "r²SCAN": -3.11, "RPBE": -3.28, "PBEsol": -3.2}], "agreement": {"margin": 0.1, "all methods": {"on_each_member's_sign": {"agree": 2, "disagree": 0}, "on_each_pair's_order": {"agree": 1, "disagree": 0}}, "RPBE against r²SCAN": {"on_each_member's_sign": {"agree": 2, "disagree": 0}, "on_each_pair's_order": {"agree": 1, "disagree": 0}, "mean_difference": -0.14, "mean_absolute_difference_as_percent_of_the_mean_size": 3.5, "mean_absolute_difference_in_changes_between_members_as_percent_of_their_mean_size": 3.2}, "PBEsol against r²SCAN": {"on_each_member's_sign": {"agree": 2, "disagree": 0}, "on_each_pair's_order": {"agree": 1, "disagree": 0}, "mean_difference": -0.07, "mean_absolute_difference_as_percent_of_the_mean_size": 1.7, "mean_absolute_difference_in_changes_between_members_as_percent_of_their_mean_size": 2.1}}}, {"quantity": "Xe 3d5/2 binding energy from the Fermi level, in eV", "methods_and_checks": ["Plane-wave PAW DFT in VASP 6.6.1, as the difference of total energies with and without a core hole, corrected on a surface for the hole's periodic images. Each functional takes the same structure, which r²SCAN+rVV10 in our DFT code relaxed, mostly from a learned potential's proposal. Each element's binding energies are tied to one measured line, so the functionals' agreement on their size shows little, and it's their changes between members that test them. The runs have a frozen core, and on our test molecules r²SCAN's 2p shifts of Al, Si, P and S were on average 6 to 7% larger than all-electron PySCF's, by up to 0.6 eV, and some metals' were off by as large a share or more. A small shift whose initial- and final-state parts nearly cancel can be off by a larger one. A member with unlike atoms of an element gives the sort that its note names. Unless the quantity names an element, that atom can be of another element from one member to the next, as the one that binds comes first. Outside metals each face has its own zero, its vacuum level, so a change of binding energy between faces includes that of their potentials, and spectra wouldn't show it as it stands. Members can differ in their site and coverage, and their own records have the known errors."], "members": [{"member": "TiN(111), with a full layer of NH in the places of the next N", "note": "3d5/2 of Xe (which has no bond to the surface); its own record has a doubt; its sort is unchecked against measurements. With a hole in every cell the work function is under 2 eV, so the species probably draws too many electrons.", "r²SCAN": 671.83, "RPBE": 671.73, "PBEsol": 671.65}, {"member": "TiN(111), with a full layer of O in the places of the next N, and H on one O in three", "note": "3d5/2 of Xe (which has no bond to the surface); its own record has a doubt; its sort is unchecked against measurements. With a hole in every cell the work function is under 2 eV, so the species probably draws too many electrons.", "r²SCAN": 671.39, "RPBE": 671.49, "PBEsol": 671.32}], "agreement": {"margin": 0.1, "all methods": {"on_each_member's_sign": {"agree": 2, "disagree": 0}, "on_each_pair's_order": {"agree": 1, "disagree": 0}}, "RPBE against r²SCAN": {"on_each_member's_sign": {"agree": 2, "disagree": 0}, "on_each_pair's_order": {"agree": 1, "disagree": 0}, "mean_difference": 0.0, "mean_absolute_difference_as_percent_of_the_mean_size": 0.0, "mean_absolute_difference_in_changes_between_members_as_percent_of_their_mean_size": 45.5}, "PBEsol against r²SCAN": {"on_each_member's_sign": {"agree": 2, "disagree": 0}, "on_each_pair's_order": {"agree": 1, "disagree": 0}, "mean_difference": -0.125, "mean_absolute_difference_as_percent_of_the_mean_size": 0.0, "mean_absolute_difference_in_changes_between_members_as_percent_of_their_mean_size": 25.0}}}, {"quantity": "shift from free XeF2's Xe bonded to 2 F, in eV", "methods_and_checks": ["Plane-wave PAW DFT in VASP 6.6.1, as the difference of total energies with and without a core hole, corrected on a surface for the hole's periodic images. Each functional takes the same structure, which r²SCAN+rVV10 in our DFT code relaxed, mostly from a learned potential's proposal. Each element's binding energies are tied to one measured line, so the functionals' agreement on their size shows little, and it's their changes between members that test them. The runs have a frozen core, and on our test molecules r²SCAN's 2p shifts of Al, Si, P and S were on average 6 to 7% larger than all-electron PySCF's, by up to 0.6 eV, and some metals' were off by as large a share or more. A small shift whose initial- and final-state parts nearly cancel can be off by a larger one. A member with unlike atoms of an element gives the sort that its note names. Unless the quantity names an element, that atom can be of another element from one member to the next, as the one that binds comes first. Outside metals each face has its own zero, its vacuum level, so a change of binding energy between faces includes that of their potentials, and spectra wouldn't show it as it stands. Members can differ in their site and coverage, and their own records have the known errors."], "members": [{"member": "TiN(111), with a full layer of NH in the places of the next N", "note": "3d5/2 of Xe (which has no bond to the surface); counted from free XeF2's Xe bonded to 2 F; its own record has a doubt; its sort is unchecked against measurements. With a hole in every cell the work function is under 2 eV, so the species probably draws too many electrons.", "r²SCAN": -5.36, "RPBE": -5.35, "PBEsol": -5.28}, {"member": "TiN(111), with a full layer of O in the places of the next N, and H on one O in three", "note": "3d5/2 of Xe (which has no bond to the surface); counted from free XeF2's Xe bonded to 2 F; its own record has a doubt; its sort is unchecked against measurements. With a hole in every cell the work function is under 2 eV, so the species probably draws too many electrons.", "r²SCAN": -4.75, "RPBE": -4.63, "PBEsol": -4.61}], "agreement": {"margin": 0.1, "all methods": {"on_each_member's_sign": {"agree": 2, "disagree": 0}, "on_each_pair's_order": {"agree": 1, "disagree": 0}}, "RPBE against r²SCAN": {"on_each_member's_sign": {"agree": 2, "disagree": 0}, "on_each_pair's_order": {"agree": 1, "disagree": 0}, "mean_difference": 0.065, "mean_absolute_difference_as_percent_of_the_mean_size": 1.3, "mean_absolute_difference_in_changes_between_members_as_percent_of_their_mean_size": 18.0}, "PBEsol against r²SCAN": {"on_each_member's_sign": {"agree": 2, "disagree": 0}, "on_each_pair's_order": {"agree": 1, "disagree": 0}, "mean_difference": 0.11, "mean_absolute_difference_as_percent_of_the_mean_size": 2.2, "mean_absolute_difference_in_changes_between_members_as_percent_of_their_mean_size": 9.8}}}, {"quantity": "shift from the substrate's own line, of a surface atom that the species has changed, in eV", "methods_and_checks": ["Plane-wave PAW DFT in VASP 6.6.1, as the difference of total energies with and without a core hole, corrected on a surface for the hole's periodic images. Each functional takes the same structure, which r²SCAN+rVV10 in our DFT code relaxed, mostly from a learned potential's proposal. Each element's binding energies are tied to one measured line, so the functionals' agreement on their size shows little, and it's their changes between members that test them. The runs have a frozen core, and on our test molecules r²SCAN's 2p shifts of Al, Si, P and S were on average 6 to 7% larger than all-electron PySCF's, by up to 0.6 eV, and some metals' were off by as large a share or more. A small shift whose initial- and final-state parts nearly cancel can be off by a larger one. A member with unlike atoms of an element gives the sort that its note names. Unless the quantity names an element, that atom can be of another element from one member to the next, as the one that binds comes first. Outside metals each face has its own zero, its vacuum level, so a change of binding energy between faces includes that of their potentials, and spectra wouldn't show it as it stands. Members can differ in their site and coverage, and their own records have the known errors."], "members": [{"member": "TiN(111), with a full layer of NH in the places of the next N", "note": "2p3/2 of surface Ti bonded to 3 N, and to 2 F of the species; its sort is unchecked against measurements", "r²SCAN": 1.55, "RPBE": 1.36, "PBEsol": 1.3}, {"member": "TiN(111), with a full layer of O in the places of the next N, and H on one O in three", "note": "2p3/2 of surface Ti bonded to 3 O, and to 2 F of the species; its sort is unchecked against measurements", "r²SCAN": 1.76, "RPBE": 1.6, "PBEsol": 1.56}], "agreement": {"margin": 0.1, "all methods": {"on_each_member's_sign": {"agree": 2, "disagree": 0}, "on_each_pair's_order": {"agree": 1, "disagree": 0}}, "RPBE against r²SCAN": {"on_each_member's_sign": {"agree": 2, "disagree": 0}, "on_each_pair's_order": {"agree": 1, "disagree": 0}, "mean_difference": -0.175, "mean_absolute_difference_as_percent_of_the_mean_size": 10.6, "mean_absolute_difference_in_changes_between_members_as_percent_of_their_mean_size": 14.3}, "PBEsol against r²SCAN": {"on_each_member's_sign": {"agree": 2, "disagree": 0}, "on_each_pair's_order": {"agree": 1, "disagree": 0}, "mean_difference": -0.225, "mean_absolute_difference_as_percent_of_the_mean_size": 13.6, "mean_absolute_difference_in_changes_between_members_as_percent_of_their_mean_size": 23.8}}}]}